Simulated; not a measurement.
{"formula": "Ca2Ag7", "space_group": "Cmcm", "property": "pair of antisites", "of": {"defect": "Ag and Ca on each other's sites", "charge": 0}, "method": {"name": "r²SCAN supercell, relaxed in a fixed cell", "program": "dft", "known_error": "It wasn't checked against measurement; in our tests larger cells changed it by up to 0.52 eV, and may change it by more where the two atoms aren't neighbours or leave their sites."}, "notes": ["Two nearby atoms of unlike elements, from among Ag and Ca, were exchanged in a supercell of 54 atoms that repeats every 9.5 Å, and all atoms were relaxed in the fixed cell.", "An element's sites are numbered in the order in which the structure lists them."], "structure": {"cell": {"a": 9.471, "b": 5.522, "c": 14.081}, "sites": [["Ca", "8f", 0, 0.1779, 0.1143], ["Ag", "4c", 0, 0.671, 0.25], ["Ag", "8g", 0.249, 0.9212, 0.25], ["Ag", "16h", 0.165, 0.3301, 0.5764]], "relaxed_in": "r²SCAN", "starting_structure": "a calculated one from the Materials Project"}, "values": {"energy_to_exchange_two_nearby_atoms_eV": 1.32}, "ground_state": {"method": "r²SCAN", "program": "dft", "energy_above_hull_meV_per_atom": 0, "magnetic_order": "none"}, "notes_on_the_results": {"notes": ["The cheapest pair is Ag3–Ca (3.22 Å), whose exchange takes 1.32 eV.", "The mean distance to the atoms that were nearest to each site goes from 2.93 to 3.05 Å with Ca on Ag3's site (6 Ag, which end at 2.88 to 3.48 Å) and from 3.27 to 3.24 Å with Ag on Ca's site (13 Ag and 1 Ca, which end at 2.98 to 3.68 Å). Those atoms are each site's nearest before the swap, and needn't be so afterwards.", "A learned potential (PET-OMat) gave DFT its first guesses, and found no other low minimum by pushing the atoms around this pair, leaving aside any in which it goes back. Also relaxed: Ag3–Ca (3.18 Å), 0.01 eV higher; Ag3–Ca (3.26 Å), 0.03 eV higher; Ag2–Ca (3.33 Å), 0.36 eV higher; Ag1–Ca (3.39 Å), 0.41 eV higher; Ag2–Ca (3.35 Å), 0.45 eV higher; Ag1–Ca (3.33 Å), 0.48 eV higher. Part of that comparison is only on the relaxation's coarser k-points."]}, "run_times": {"this_property": ["The learned potential PET-OMat, relaxations of a supercell with an antisite pair (54 atoms, 7 defect positions): 43 s on 16 vCPUs (AMD EPYC).", "r²SCAN relaxation in a fixed cell, 8 runs (54 atoms, 18 k-points): from 64 s to 2.0 min (both of those: 4 steps) on 16 vCPUs (AMD EPYC), summing to 12 min.", "r²SCAN single point, 18 runs: from 30 s (18 atoms, 432 k-points) to 5.2 min (54 atoms, 144 k-points) on 16 vCPUs (AMD EPYC), summing to 49 min.", "r²SCAN single point (18 atoms, 54 k-points): 25 s on 4 vCPUs (AMD EPYC).", "Together these used 17 vCPU-hours.", "Its runs, timed or not, include those on the perfect crystal."]}}